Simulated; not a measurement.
{"formula": "C34H20CaO8", "space_group": "P-1", "property": "spin–orbit splittings at the band edges", "method": {"name": "r²SCAN with spin–orbit coupling", "program": "dft", "known_error": "In our tests on 11 semiconductors with no atom heavier than tellurium, r²SCAN's split-off energies were typically 5% under the measured ones (in Carrier and Wei, arXiv:cond-mat/0403409), while its gaps are usually too narrow, and its spin splittings have had only one test against measurement (Sakano et al., arXiv:1205.3005)."}, "notes": ["The bands, and so the gap, were made self-consistent with spin–orbit coupling, with no atom moved.", "The crystal has an inversion, which with time reversal keeps every level twofold, so no band's spins are split.", "Coordinates of k are in the reciprocal axes of the conventional cell.", "The remaining notes are on the crystal's structure and ground state.", "The gap in r²SCAN+rVV10 is typically 20 to 30% too narrow, by our tests."], "structure": {"cell": {"a": 4.983, "b": 10.962, "c": 15.073, "alpha": 83.25, "beta": 84.5, "gamma": 83.46}, "sites": [["Ca", "1a", 0, 0, 0], ["H", "2i", 0.0302, 0.2736, 0.5174], ["H", "2i", 0.0325, 0.1142, 0.2531], ["H", "2i", 0.0272, 0.3116, 0.8834], ["H", "2i", 0.1261, 0.5634, 0.2536], ["H", "2i", 0.1582, 0.2228, 0.3757], ["H", "2i", 0.3084, 0.8634, 0.2718], ["H", "2i", 0.355, 0.3846, 0.2131], ["H", "2i", 0.3856, 0.1885, 0.055], ["H", "2i", 0.4744, 0.4925, 0.3367], ["H", "2i", 0.4749, 0.7458, 0.4112], ["C", "2i", 0.021, 0.7425, 0.6586], ["C", "2i", 0.022, 0.3735, 0.5084], ["C", "2i", 0.0509, 0.3698, 0.742], ["C", "2i", 0.089, 0.8034, 0.7274], ["C", "2i", 0.0824, 0.5623, 0.5686], ["C", "2i", 0.1023, 0.4319, 0.5771], ["C", "2i", 0.1369, 0.3008, 0.8188], ["C", "2i", 0.1704, 0.6322, 0.6366], ["C", "2i", 0.1907, 0.3546, 0.6585], ["C", "2i", 0.3109, 0.756, 0.7752], ["C", "2i", 0.3681, 0.8158, 0.8531], ["C", "2i", 0.3703, 0.2176, 0.8142], ["C", "2i", 0.4013, 0.5896, 0.682], ["C", "2i", 0.4162, 0.2664, 0.6535], ["C", "2i", 0.4697, 0.6499, 0.7508], ["C", "2i", 0.4746, 0.1514, 0.8982], ["C", "2i", 0.491, 0.7995, 0.2691], ["O", "2i", 0.2145, 0.9015, 0.8815], ["O", "2i", 0.2844, 0.8938, 0.103], ["O", "2i", 0.3066, 0.1472, 0.9684], ["O", "2i", 0.4095, 0.2306, 0.1104]], "relaxed_in": "r²SCAN+rVV10", "starting_structure": "a measured one from the Crystallography Open Database"}, "values": {"r²SCAN_gap_without_the_coupling_eV": 2.74, "r²SCAN_gap_with_the_coupling_eV": 2.74, "valence_top_at": "zone-boundary point k = (0.5, 0, 0.5)", "conduction_bottom_at": "zone-boundary point k = (0, 0.5, 0.5)", "valence_spin_splitting_meV": 0, "valence_spin_splitting_coefficient_α_eV_Å": 0, "conduction_spin_splitting_meV": 0, "conduction_spin_splitting_coefficient_α_eV_Å": 0}, "ground_state": {"method": "r²SCAN+rVV10", "program": "dft", "energy_above_hull_meV_per_atom": 184, "magnetic_order": "none"}, "notes_on_the_results": {"notes": ["Without the coupling, neither edge is a threefold level that lies clear of the other bands, so no split-off energy is given."]}, "run_times": {"this_property": ["r²SCAN single point, 2 runs (63 atoms): 15 s (16 k-points) and 27 s (56 k-points) on 16 vCPUs (AMD EPYC).", "r²SCAN single point with band energies, 2 runs (63 atoms, 16 k-points): 32 s (bands at 59 k-points) and 32 s (bands at 52 k-points) on 16 vCPUs (AMD EPYC).", "r²SCAN+SOC single point with band energies (63 atoms, 16 k-points, with a search for the band edges over many further k-points): 49 s on 16 vCPUs (AMD EPYC).", "Together these used 41 vCPU-minutes."]}}